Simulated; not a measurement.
{"formula": "SrTbCuTe3", "space_group": "Cmcm", "property": "band gap", "method": {"name": "HSE06, without phonons or spin–orbit coupling, but for the values that name the coupling", "program": "our DFT code", "known_error": "In our tests on 80 compounds of Cu or Ag, HSE06 missed the measured gap by 0.35 eV on average, and was usually too narrow."}, "notes": ["Real 4f levels can lie within the gap, and absorb light below it.", "Coordinates of k are in the reciprocal axes of the conventional cell.", "The remaining notes are on the crystal's structure and ground state.", "Tb is calculated as trivalent, with its 4f electrons held in the core, so their moment and levels are left out. Its PAW file is pslibrary's, regenerated with an added f projector that was set by agreement with VASP.", "The ground state's values with spin–orbit coupling are our DFT code's without it, plus the changes that VASP finds in r²SCAN, since our DFT code can't add it with our PAW files that hold 4f electrons in the core."], "caution": "The crystal's structure or ground state is in some doubt; see the notes after the results.", "values": {"band_gap_eV": 1.16, "gap_type": "indirect", "valence_top_at": "Γ", "conduction_bottom_at": "zone-boundary point k = (0, 1, 0)", "least_direct_gap_eV": 1.46, "least_direct_gap_at": "zone-boundary point k = (0, 1, 0)", "band_gap_with_spin_orbit_eV": 0.94, "least_direct_gap_with_spin_orbit_eV": 1.28}, "structure": {"cell": {"a": 4.325, "b": 14.43, "c": 11.316}, "sites": [["Sr", "4c", 0, 0.2461, 0.25], ["Tb", "4a", 0, 0, 0], ["Cu", "4c", 0, 0.5295, 0.25], ["Te", "4c", 0, 0.9213, 0.25], ["Te", "8f", 0, 0.3586, 0.5665]], "relaxed_in": "r²SCAN+rVV10", "starting_structure": "a calculated one from the Open Quantum Materials Database"}, "ground_state": {"method": "r²SCAN+rVV10", "program": "our DFT code", "energy_above_hull_meV_per_atom": 0, "band_gap_eV": 0.8, "band_gap_with_spin_orbit_eV": 0.58, "magnetic_order_without_4f_moments": "none"}, "notes_on_the_results": {"notes": ["The gap with spin–orbit coupling is HSE06's, less the 0.22 eV that the coupling takes from the gap in VASP's r²SCAN on this structure. That is only an estimate, and may be too wide, since VASP's band edges weren't searched for. The least direct gap with it is estimated in the same way. The coupling can't be added in our DFT code, since our PAW files with 4f electrons in the core are only scalar-relativistic.", "The remaining notes are on the crystal's structure and ground state.", "The ground state's band edges weren't searched for again with spin–orbit coupling, so its gap with that may be too wide."]}, "run_times": {"this_property": ["Our DFT code, HSE06 single point with band energies (12 atoms, 81 k-points, bands at 3 k-points): 3.5 min on 16 vCPUs (AMD EPYC).", "Our DFT code, HSE06 single point (12 atoms, 81 k-points): 4.7 min on 16 vCPUs (Intel Xeon).", "Together these used 2.2 vCPU-hours."]}}